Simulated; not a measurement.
{"formula": "BaMgBiF", "space_group": "P4/nmm", "property": "dielectric response", "method": {"name": "r²SCAN perturbation theory for the field, and r²SCAN+rVV10 finite displacements for the vibrations, at 0 K", "program": "dft", "known_error": "In our tests against measurements, in r²SCAN, electronic permittivities of main-group and closed-shell compounds were typically 4% too high (65 crystals), and static ones under 20 were 4% off (85, mostly measured at room temperature)."}, "notes": ["In our tests on crystals that have gaps under 1.5 eV and no Pb or Bi, the electronic permittivity was up to 40% off.", "The indices and the reflectance, at normal incidence, hold well below the gap and above the vibrations, and the polarisability is by Clausius and Mossotti's relation. A single permittivity is a mean over directions, and the single index and the reflectance follow from the mean electronic permittivity. The principal indices are listed lowest first, and the birefringence is their spread.", "Tensors have x along a and y in the plane of a and b, and a Born tensor is that of the atom at its site's listed position, with a row for each direction of the field.", "The listed frequencies are harmonic, at Γ and transverse, with each degenerate set given once. Stability away from Γ wasn't calculated.", "The remaining notes are on the crystal's structure and ground state.", "Without spin–orbit coupling, the gap in r²SCAN+rVV10 of a compound of Pb, Bi or Po can be far wider than the real one, as it is in PbTe and Bi₂Te₃.", "With spin–orbit coupling a gap in r²SCAN+rVV10 is usually too narrow, so it needn't be nearer the real one than the gap without."], "caution": "Some of these results are doubtful; see the notes after them.", "structure": {"origin_choice": 2, "cell": {"a": 4.656, "c": 9.748}, "sites": [["Ba", "2c", 0.25, 0.25, 0.3655], ["Mg", "2a", 0.75, 0.25, 0], ["Bi", "2c", 0.25, 0.25, 0.8156], ["F", "2b", 0.75, 0.25, 0.5]], "relaxed_in": "r²SCAN+rVV10", "starting_structure": "a calculated one, made by putting other elements into a structure from the Materials Project or the Crystallography Open Database and relaxing it with the learned potential PET-OMat"}, "values": {"static_permittivity": 14.8, "electronic_permittivity": 7.17, "ionic_permittivity": 7.59, "refractive_index": 2.68, "principal_refractive_indices": [2.357, 2.825, 2.825], "birefringence": 0.468, "reflectance_below_the_gap": 0.208, "electronic_polarisability_Å3_per_formula_unit": 17.0, "static_permittivity_tensor": [[14.4, 0, 0], [0, 14.4, 0], [0, 0, 15.6]], "electronic_permittivity_tensor": [[7.98, 0, 0], [0, 7.98, 0], [0, 0, 5.56]], "born_charges_e": [{"site": "Ba", "mean": 3.13, "tensor": [[2.84, 0, 0], [0, 2.84, 0], [0, 0, 3.71]]}, {"site": "Mg", "mean": 1.31, "tensor": [[1.69, 0, 0], [0, 1.69, 0], [0, 0, 0.55]]}, {"site": "Bi", "mean": -2.42, "tensor": [[-2.86, 0, 0], [0, -2.86, 0], [0, 0, -1.55]]}, {"site": "F", "mean": -2.02, "tensor": [[-1.68, 0, 0], [0, -1.68, 0], [0, 0, -2.71]]}], "infrared_active_frequencies_cm-1": [62, 63, 184, 197, 218, 274], "permittivity_that_each_adds": [1.28, 1.84, 1.51, 1.46, 1.47, 0.03], "other_optical_frequencies_cm-1": [65, 88, 93, 112, 194, 201, 218, 245], "highest_polar_longitudinal_frequency_cm-1": 300}, "ground_state": {"method": "r²SCAN+rVV10", "program": "dft", "energy_above_hull_meV_per_atom": 0, "magnetic_order": "none"}, "notes_on_the_results": {"notes": ["The least direct gap is only 1.35 eV in r²SCAN+rVV10, whose gaps are usually too narrow, and spin–orbit coupling is left out, so the electronic permittivity and the figures that follow from it may be far off.", "Of the 7.59 that the ions add to the mean permittivity, 1.84 comes from the vibration at 63 cm⁻¹ (kinetic energy 59% Ba and 39% Bi), 1.51 from that at 184 cm⁻¹ (89% Mg and 11% Bi) and 1.47 from that at 218 cm⁻¹ (84% F and 12% Mg). The lowest vibration that adds 0.1 or more is at 62 cm⁻¹ (54% Ba and 35% Bi), and adds 1.28. The polar vibrations' mean frequency, weighted by what each adds and taken over inverse squares, is 91 cm⁻¹.", "The lowest optical vibration's kinetic energy is 54% Ba and 35% Bi, and the highest one's 80% Mg.", "The structure's symmetry forbids piezoelectricity."]}, "run_times": {"this_property": ["r²SCAN+rVV10 finite-difference Γ-point phonons with their ground state (8 atoms, 100 k-points): 25 s on 16 vCPUs (AMD EPYC).", "r²SCAN DFPT permittivity and Born charges with their ground state (8 atoms, 100 k-points, 500-point k-mesh for the density and further k-points of its own for the field's response): 41 s on 16 vCPUs (AMD EPYC).", "Together these used 18 vCPU-minutes."]}}